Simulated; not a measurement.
{"formula": "Zr5ZnSi3", "space_group": "P6_3/mcm", "property": "electric field gradients and quadrupole couplings", "method": {"name": "r²SCAN", "program": "dft", "known_error": "In our tests on 74 crystals, 83 quadrupole couplings of various elements lay typically 10% from the measured ones, and within 25% four times in five, though small ones can be far off."}, "notes": ["The gradients are for atoms at rest. Vzz is the tensor's principal value of largest size. A coupling is the size of eQVzz/h, for the isotope's tabulated quadrupole moment Q (Stone, IAEA, INDC(NDS)-0833, 2021). A site's number counts its element's sites in the structure's order."], "caution": "Some of these results are doubtful; see the notes after them.", "structure": {"cell": {"a": 8.203, "c": 5.669}, "sites": [["Zr", "4d", "1/3", "2/3", 0], ["Zr", "6g", 0.2798, 0, 0.25], ["Zn", "2b", 0, 0, 0], ["Si", "6g", 0.6208, 0, 0.25]], "relaxed_in": "r²SCAN", "starting_structure": "a guess, made by putting other elements into another crystal's structure, and relaxing or resizing it with learned potentials"}, "values": {"sites": {"Zr1": {"Vzz_1e21_V_per_m2": 4.73, "asymmetry": 0.0, "isotope": "91Zr", "quadrupole_coupling_size_MHz": 20.1, "highest_NQR_line_MHz": 6.04}, "Zr2": {"Vzz_1e21_V_per_m2": -3.93, "asymmetry": 0.03, "isotope": "91Zr", "quadrupole_coupling_size_MHz": 16.7, "highest_NQR_line_MHz": 5.01}, "Zn": {"Vzz_1e21_V_per_m2": -2.49, "asymmetry": 0.0, "Vzz_axis": "along c (towards a neighbouring Zn)", "isotope": "67Zn", "quadrupole_coupling_size_MHz": 7.36, "highest_NQR_line_MHz": 2.21}, "Si": {"Vzz_1e21_V_per_m2": 1.91, "asymmetry": 0.99}}}, "ground_state": {"method": "r²SCAN", "program": "dft", "energy_above_hull_meV_per_atom": 99, "magnetic_order": "none"}, "notes_on_the_results": {"notes": ["At Zn, a coarser mesh of k-points changes the gradient by 12%.", "At Zr1, Zr2 and Si, a coarser mesh of k-points may change the gradient by up to a quarter, or by 0.04 × 10²¹ V/m² where it is small.", "Where the asymmetry is near 1, Vzz's sign and axis say little."]}, "run_times": {"this_property": ["r²SCAN single point with electric field gradients (18 atoms, 704 k-points): 39 s on 16 vCPUs (Intel Xeon).", "r²SCAN single point with electric field gradients (18 atoms, 324 k-points): 35 s on 4 vCPUs (Intel Xeon).", "Together these used 13 vCPU-minutes."]}}